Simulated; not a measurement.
{"formula": "Li2AgSbS4", "space_group": "I-4", "property": "refractive index and optical absorption", "method": {"name": "r²SCAN by independent particles, moved to HSE06's gap, without excitons, local fields, phonons or spin–orbit coupling", "program": "dft", "known_error": "In our tests on 54 crystals with direct gaps over 1.2 eV, it missed the refractive index measured below the gap by 3% on average, while Abbe numbers were about a quarter too high, and absorption near the edge was often only half the measured."}, "notes": ["Local fields, which are strong in a molecule or a molecular ion, would lower the index most along its bonds, and can halve the birefringence. If p, d or f levels of Sb form a band edge, spin–orbit coupling mixes them, which can shrink the spread between polarisations.", "The onsets share the error of HSE06's gap. In our tests on 80 compounds of Cu or Ag, HSE06 missed the measured gap by 0.35 eV on average, and was usually too narrow.", "The remaining notes are on the crystal's structure and ground state.", "r²SCAN puts Cu's and Ag's filled d levels too high, so such a compound's gap is typically 0.6 to 1.1 eV too narrow, and can close."], "structure": {"cell": {"a": 5.679, "c": 11.249}, "sites": [["Li", "2a", 0, 0, 0], ["Li", "2c", 0, 0.5, 0.25], ["Ag", "2b", 0, 0, 0.5], ["Sb", "2d", 0, 0.5, 0.75], ["S", "8g", 0.2308, 0.2515, 0.8709]], "relaxed_in": "r²SCAN", "starting_structure": "a calculated one from the Alexandria database"}, "values": {"refractive_index_at_long_wavelengths": 2.27, "electronic_permittivity": 5.16, "refractive_index_at_589_nm": 2.45, "refractive_index_at_589_nm_by_polarisation": {"across c": 2.41, "along c": 2.53}, "birefringence_at_long_wavelengths": 0.079, "birefringence_at_589_nm": 0.124, "abbe_number": null, "onset_of_direct_absorption_at_1_per_μm_eV": 2.51, "onset_above_band_gap_eV": 0.03, "onset_of_direct_absorption_at_10_per_μm_eV": 2.84, "direct_absorption_at_589_nm_per_μm": 0, "efficiency_of_an_ideal_solar_cell_0.5_μm_thick_by_direct_absorption_percent": 12.0}, "ground_state": {"method": "r²SCAN", "program": "dft", "energy_above_hull_meV_per_atom": 10, "magnetic_order": "none"}, "notes_on_the_results": {"notes": ["Every transition is moved up by 0.73 eV, which makes the least direct gap 2.48 eV, as in HSE06. That is also its band gap.", "The transition across r²SCAN's least direct gap, at Γ, is allowed: its Kane energy 2|p|²/m is 1.61 eV, as a mean over polarisations (2.4 across c and 0.00 along c). That is summed over the 2 transitions within about 0.03 eV of the lowest.", "Some polarisation reaches 1 per μm at 2.50 eV, and at 2.60 eV all of them do, a spread of 0.11 eV. By axis, it is first reached at 2.50 eV across c and 2.60 eV along c.", "Up to 9 eV, the mean ε₂, smoothed by 0.1 eV, has peaks of 3.3 at 3.2 eV, 7.7 at 5.4 eV and 7.4 at 7.1 eV.", "The mean index rises by 0.2810 from 656 to 486 nm, for an Abbe number of 5.2, which doesn't count, since the crystal absorbs at or near those wavelengths.", "Sunlight (AM1.5G) offers 6.4 mA/cm² above the band gap of 2.48 eV, of which a film 500 nm thick on a mirror, with no reflection at its front, absorbs 6.0. With only the radiative loss of a perfect absorber with that gap, a film's efficiency would be 12.0%."]}, "run_times": {"this_property": ["HSE06 single point with band energies (8 atoms, 4×4×4 k-mesh, bands at 3 k-points): 10 s on 16 vCPUs (AMD EPYC).", "r²SCAN single point with independent-particle optics (8 atoms, 5×5×5 k-mesh, 67 bands, k·p interpolation between the k-points): 20 s on 4 vCPUs (AMD EPYC).", "r²SCAN single point with independent-particle optics (8 atoms, 5×5×5 k-mesh, 1 k-point for the optics, 14 empty bands): 8 s on 4 vCPUs (AMD EPYC).", "Together these used 4.5 vCPU-minutes."]}}